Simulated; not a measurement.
{"formula": "Sc2Mg", "space_group": "P-3m1", "property": "magnetic ground state among collinear orders", "method": {"name": "r²SCAN", "program": "dft", "known_error": "On metals with no moment on V to Ni or in an f shell in our tests, it told rightly whether a magnet has a net moment or is an antiferromagnet in 4 of 7, gave moments to 7 of 18 that have no magnetic order, and made weak magnets' moments several times too large. Its competing phases and elements may have used any of our builds. Put on one zero, their energies agreed within 0.13 meV per atom in nine of ten, but about one magnetic run in fifty ended in another state."}, "notes": ["The moments are spins alone, and a site's is that within a sphere whose radius is about 0.4 of its atom's shortest bond.", "r²SCAN can give a metal moments that are too large, or that the real one lacks, and can choose the wrong order."], "caution": "Some of these results are doubtful; see the notes after them.", "values": {"magnetic_order": "ferromagnetic", "kind_of_order_is_decided_in_this_method": false, "net_moment_μB_per_formula_unit": 1.3, "magnetisation_T": 0.21, "site_moments_μB": {"Sc": 0.43}, "spin_polarisation_at_fermi_level_percent": -31, "list_of_orders": [{"order": "parallel spins", "energy_meV_per_magnetic_atom": 0}, {"order": "spins opposed in none of the Sc–Sc pairs at 3.20 Å and all at 5.68 Å", "energy_meV_per_magnetic_atom": 1.8}, {"order": "spins opposed in 1/6 of the Sc–Sc pairs at 3.20 Å and 1/3 at 5.68 Å", "energy_meV_per_magnetic_atom": 18.3}, {"order": "spins opposed in all of the Sc–Sc pairs at 3.20 Å and none at 5.68 Å (0.2 μB on Sc)", "energy_meV_per_magnetic_atom": 33}]}, "structure": {"cell": {"a": 3.265, "c": 7.943}, "sites": [["Sc", "2d", "1/3", "2/3", 0.3368], ["Mg", "1a", 0, 0, 0]], "relaxed_in": "r²SCAN", "starting_structure": "a calculated one from the Alexandria database"}, "ground_state": {"method": "r²SCAN", "program": "dft", "energy_above_hull_meV_per_atom": 36}, "notes_on_the_results": {"notes": ["By their coarse meshes of k-points, the list's energies can be several meV off.", "The polarisation is averaged over about 0.1 eV, and is negative since it favours the minority spin.", "Another structure of this formula, one from the Materials Project in space group Cmcm, lies 29 meV per atom below the crystal.", "The magnetic order is undecided, since the lowest states are too close to rank with confidence. One of them has opposed spins and no net moment, and the values are for another.", "No state is clearly lower than this one, of those found from 11 collinear starts. The list's distances and energies, per Sc, are from rougher runs with fewer k-points, on the structure relaxed from parallel spins. With the two compared states relaxed and with the full k-points, the best other state lies 0.1 meV per Sc lower. That is so slight that parallel spins are shown by convention. The list leaves out further states, from +35 up."]}}